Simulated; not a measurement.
{"formula": "NpPu2F11", "space_group": "Ibam", "property": "plasma frequency and Fermi velocity", "method": {"name": "r²SCAN+U (U = 1 eV on Np and 1 eV on Pu)", "program": "The DFT code and BoltzTraP2 26.3.1", "known_error": "In our tests on 28 metals, its plasma frequencies missed the measured ones by 13% in the median and were mostly too high, most of all in the magnets Fe and FeSn, at 1.7 and 2.6 times the measured."}, "notes": ["BoltzTraP2 interpolated the bands from 4331 irreducible k-points. The sums over the Fermi surface are at 300 K, without spin–orbit coupling. The plasma frequency is Drude's, unscreened. All electrons are taken to have one mean free path λ, which isn't calculated. Correlations that make electrons heavier are left out.", "In reality an actinide's 5f bands are much changed by spin–orbit coupling and by correlation, which are left out, so these figures are only a rough guide wherever those bands reach the Fermi level.", "These figures depend on the U, and this method can leave a real Mott insulator metallic.", "These are the figures of the magnetic order that is given, and can change much with that order.", "The remaining notes are on the crystal's structure and ground state.", "The ground state's moments on neptunium and plutonium are the spins alone, without the orbital moments that spin–orbit coupling brings. The real moments on neptunium and plutonium, and their order, may be quite different, or they may vanish.", "r²SCAN+U can choose the wrong magnetic order, or give one to a crystal that really has none."], "caution": "Some of these results are doubtful; see the notes after them.", "values": {"plasma_frequency_eV": 0.37, "rms_fermi_velocity_1e5_m_per_s": 0.48, "resistivity_times_mean_free_path_1e-16_ohm_m2": 187, "lowest_plasma_frequency_eV": 0.03, "highest_plasma_frequency_eV": 0.58, "resistivity_times_mean_free_path_along_best_axis_1e-16_ohm_m2": 81.6, "resistivity_times_mean_free_path_along_worst_axis_1e-16_ohm_m2": null, "spin_polarisation_of_current_percent": 100}, "structure": {"cell": {"a": 8.351, "b": 10.629, "c": 10.992}, "sites": [["Np", "4a", 0, 0, 0.25], ["Pu", "8j", 0.1425, 0.3188, 0], ["F", "4d", 0.5, 0, 0], ["F", "8j", 0.1275, 0.7164, 0], ["F", "16k", 0.091, 0.17, 0.144], ["F", "16k", 0.2135, 0.0661, 0.3625]], "relaxed_in": "r²SCAN+U (U = 1 eV on Np and 1 eV on Pu)", "starting_structure": "a calculated one from the Alexandria database"}, "ground_state": {"method": "r²SCAN+U", "program": "dft", "energy_above_hull_meV_per_atom": 49, "magnetic_order": "ferromagnetic", "kind_of_order_is_decided_in_this_method": false}, "notes_on_the_results": {"notes": ["The plasma frequency is 0.58 eV along a, 0.28 along b and 0.03 along c, with a root mean square of 0.37.", "The resistivity times λ is 81.6 × 10⁻¹⁶ Ω m² along a, 266 along b and 18000 along c, with a harmonic mean of 187. A product of over 999 isn't given as a value, since it is only rough, and the k-mesh's noise can make it far too low.", "The mean plasma frequency is 0.37 eV for the majority spin and 0.00 eV for the minority spin, which add in squares. In these sums the two spins have 0.39 and 0.00 states per eV and atom. With one relaxation time, the current's spin polarisation is 100%, in favour of the majority spin.", "A plasma frequency under 0.2 eV may be mostly the k-mesh's noise.", "The remaining notes are on the crystal's structure and ground state.", "The magnetic order is undecided, since the lowest states are too close to rank with confidence.", "The ground state's Fermi level lies about 0.1 eV above a gap of about 1.4 eV, with 2 electrons between them for every 28 atoms.", "The crystal comes out as a metal with its U, which suits insulators: a U favours moments, and an order of charges or orbitals that would open a gap can be missed."]}, "run_times": {"this_property": ["r²SCAN+U single point with band energies, 19 runs (28 atoms, 192 k-points, spin-polarised): from 6.5 min (bands at 89 k-points) to 21 min (bands at 619 k-points) on 16 vCPUs (Intel Xeon), summing to 3.7 h.", "BoltzTraP2, band interpolation and Boltzmann transport, 5 runs (28 atoms, 7 bands): from 3 s (38 irreducible k-points) to 12 s (1,408 irreducible k-points) on 4 vCPUs (AMD EPYC), summing to 27 s.", "BoltzTraP2, band interpolation and Boltzmann transport (28 atoms, 7 bands, 4,331 irreducible k-points): 78 s on 32 vCPUs (AMD EPYC).", "Together these used 59 vCPU-hours."]}}